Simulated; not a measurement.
{"formula": "BaW2O4(PO4)2", "space_group": "P2_1/c", "property": "band gap under pressure", "method": {"name": "r²SCAN, from cells of slightly less and more volume with the shape and atoms relaxed, at 0 K", "program": "dft", "known_error": "In our tests of r²SCAN on nine mostly stiff crystals without moments, the gap's dE/d ln V was on average 1.0 eV from the measured one and its dE/dP 7 meV per GPa, though a soft crystal's error per GPa can be many times that."}, "notes": ["The slopes leave out spin–orbit coupling, which can change them.", "The remaining notes are on the crystal's structure and ground state.", "In a wide-gap oxide of Ti, V, Nb, Ta, Mo or W, the gap in r²SCAN is typically 0 to 15% below the measured edge of absorption, by our tests."], "caution": "Some of these results are doubtful; see the notes after them.", "values": {"gap_slope_with_pressure_meV_per_GPa": null, "gap_slope_with_log_volume_eV": null, "least_direct_gap_slope_with_log_volume_eV": null, "hydrostatic_bulk_modulus_GPa": 61.7}, "structure": {"cell": {"a": 6.377, "b": 7.195, "c": 10.09, "beta": 94.71}, "sites": [["Ba", "2a", 0, 0, 0], ["W", "4e", 0.2678, 0.0298, 0.6739], ["P", "4e", 0.2384, 0.058, 0.3459], ["O", "4e", 0.0458, 0.5722, 0.8197], ["O", "4e", 0.2242, 0.1635, 0.4762], ["O", "4e", 0.2295, 0.686, 0.1006], ["O", "4e", 0.2471, 0.183, 0.2237], ["O", "4e", 0.3083, 0.5279, 0.3398], ["O", "4e", 0.4365, 0.567, 0.855]], "relaxed_in": "r²SCAN", "starting_structure": "a guess, made by putting other elements into another crystal's structure, and relaxing or resizing it with learned potentials"}, "ground_state": {"method": "r²SCAN", "program": "dft", "energy_above_hull_meV_per_atom": 0, "band_gap_eV": 4.17, "band_gap_with_spin_orbit_eV": 4.1, "magnetic_order": "none"}, "notes_on_the_results": {"notes": ["With 2% less and more volume (steps of 0.02 in ln V), and the shape and atoms relaxed, the pressure changes by +1.28 and −1.19 GPa, which is a bulk modulus of 61.7 GPa. Each 1% of volume changes a by 0.15%, b by 0.44% and c by 0.40%, and the angles too.", "The r²SCAN gap changes by +29 meV when squeezed and by −39 meV when stretched. Those make no single slope. The squeezed side alone gives a dE/d ln V of −1.45 eV and the stretched side −1.95, and neither counts as a result.", "The least direct gap changes by +19 meV when squeezed and by −34 meV when stretched. Those make no single slope. The squeezed side alone gives a dE/d ln V of −0.94 eV and the stretched side −1.71, and neither counts as a result."]}, "run_times": {"this_property": ["r²SCAN relaxation in a fixed cell, 7 runs (34 atoms, 90 k-points): from 28 s (3 steps) to 79 s (6 steps) on 16 vCPUs (AMD EPYC), summing to 5.2 min.", "r²SCAN single point with band energies, 3 runs (34 atoms, 24 k-points, bands at 32 k-points): 12 to 24 s each on 16 vCPUs, summing to 49 s.", "Together these used 96 vCPU-minutes."]}}